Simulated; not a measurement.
{"material": "amorphous SiO₂/largely crystalline HfO₂ with an oxide layer of 75% Mo and 25% Pa", "family": "dipole layers between amorphous silica and largely crystalline hafnia", "design": {"dopant": "Pa", "codopant": "Mo", "share": 75}, "added_cations_1e14_per_cm2": {"Mo": 5.44, "Pa": 1.81}, "method": "Learned potentials made this structure. NEP89 quenched the two films, and PET-MAD relaxed them, and then, with every mass set to 25 u, melted the middle of the stack at 5000 K, held it at 3200 K for 4.5 ps, cooled it to 1400 K in 9 ps and then to 100 K, and relaxed it. r²SCAN at 500 eV (PAW, Γ point, dipole correction) then relaxed it for up to 12 steps, towards 0.12 eV/Å. Atoms tagged 0 stayed where the potentials put them, and those tagged 2 moved as one body. The undoped stacks' and crystalline oxides' values were calculated beforehand in the DFT code, with the same PAW files. A threshold shift is the vacuum step of a blank, which is the same stack with a layer of HfO₂, less this stack's.", "check_against_measurements": "This method missed its check: for six elements, differences between mean shifts were 0.32 V off, where 0.25 was allowed and predicting no change gives 0.44. That supports a large change's direction, and not its size. The other quantities are unchecked. No measured shift was compared for Mo. No measured shift was compared for Pa.", "limits": "There is no silicon channel, gate metal or fixed charge, and the layer was put at the interface by hand. The potentials have no explicit long-range electrostatics. PET-MAD's energies favour large dipoles more than r²SCAN's do, so it probably exaggerates differences between layers. The slab's free faces can set its gap. The melt's height is fixed by an assumed volume for each oxide, which the added thickness mostly repeats.", "note": "This is one small glass. Its step scatters from glass to glass by 0.6 to 1.2 V, depending on the layer, so only the mean of many is a prediction. A state's shares are as the DFT code divides it among the atoms, and another division would give other shares.", "zero_of_the_shifts": "The blank only adds HfO₂ to HfO₂, which should shift nothing, yet its vacuum step lies 0.26 ± 0.05 V from that of the stack with no layer, for an unknown cause. So the zero of these shifts is unsure by about that much, and those from the blank were mostly more negative than the measured ones. This layer's mean shift is negative from the blank and positive from the stack with no layer, so the calculation doesn't show which way it moves a threshold.", "threshold_shift_of_all_cells_V": {"mean": -0.238, "standard_error": 0.08, "cells": 124, "mean_from_the_stack_with_no_layer": 0.026}, "r2SCAN": {"vacuum_step_hafnia_less_silica_eV": -1.413, "slab_gap_eV": 1.684, "highest_filled_state_shares": {"O": 0.95, "Si": 0.0, "Hf": 0.05, "Pa": 0.0, "Mo": 0.0}, "lowest_empty_state_shares": {"O": 0.37, "Si": 0.0, "Hf": 0.04, "Pa": 0.0, "Mo": 0.6}, "threshold_shift_V": -0.264, "largest_force_left_eV_per_angstrom": 0.072, "dopants": {"Mo": {"effective_coordination_number": 4.14, "oxygen_bond_angstrom": 1.791, "share_of_its_oxygens_on_Si": 0.11, "share_of_its_oxygens_on_Hf": 0.7}, "Pa": {"effective_coordination_number": 4.97, "oxygen_bond_angstrom": 2.148, "share_of_its_oxygens_on_Si": 0.25, "share_of_its_oxygens_on_Hf": 0.58}}, "Si_O_Si_bridges": 45, "oxygens_on_one_Si": 6, "O_O_bonds": 0}, "structure_from_the_learned_potentials": {"cell_angstrom": [10.5, 10.5, 30.0], "elements": "O O O O Si O O Si Si Si O O Si O O O O Si Si O O O O O Si Si O Si O O O O O Si Si Si O Si Si Si Si O O O O O O Si O O O O O O O O O O Si Si Si O O Si O O Si O O O Si O O O Hf O O Hf O O O Hf O O Hf O Hf Hf O O O O Hf Hf Hf O O O Hf Hf O O O O O O O Hf Hf Hf Hf O O Hf Hf O O O O Hf O O Hf Hf O Hf O Hf O O O Hf O O O O O O Hf O O O O O O O O Pa O O Pa Mo Mo O O O O O O Mo O O O O O O O O Mo O O O Mo Mo O", "tags": "0100101111100111011011101001101010000000011100100110101000010000011011102121121212222122211211122112222222111111122211111211211212121212222212111111111111111111111111111111111", "positions_angstrom": [[6.782, 2.084, 7.25], [8.769, 8.872, 10.186], [2.41, 1.189, 8.048], [6.141, 0.869, 5.011], [1.88, 7.406, 11.035], [6.708, 7.78, 6.279], [5.578, 7.267, 11.855], [9.265, 1.289, 11.643], [0.336, 5.078, 9.514], [8.625, 6.048, 11.469], [2.57, 3.279, 11.934], [4.824, 8.987, 5.132], [7.979, 6.825, 6.697], [4.791, 1.828, 11.686], [4.882, 6.118, 9.477], [1.277, 6.332, 10.004], [10.348, 5.186, 7.932], [2.604, 0.352, 9.428], [7.728, 7.891, 9.42], [9.706, 1.882, 7.653], [1.791, 1.185, 10.522], [7.63, 6.532, 10.293], [9.661, 5.13, 10.633], [5.014, 4.557, 7.448], [5.277, 0.512, 10.891], [10.426, 5.354, 6.317], [1.465, 5.712, 5.865], [1.326, 2.635, 11.074], [2.089, 9.364, 9.068], [2.702, 5.34, 8.143], [1.025, 3.64, 9.823], [10.083, 3.88, 5.76], [0.029, 2.293, 11.988], [9.359, 0.531, 8.487], [7.016, 2.098, 5.638], [4.957, 0.007, 5.739], [5.346, 5.989, 5.189], [6.513, 0.741, 8.107], [1.21, 9.049, 7.771], [5.143, 7.518, 5.799], [9.977, 2.309, 6.106], [6.12, 8.345, 9.482], [9.49, 10.246, 12.248], [7.934, 2.003, 12.23], [9.336, 6.486, 5.822], [7.905, 10.429, 8.126], [4.037, 10.498, 10.0], [2.366, 6.455, 7.016], [0.948, 1.643, 5.772], [5.678, 9.873, 11.968], [6.266, 1.01, 9.687], [7.331, 5.355, 6.886], [0.826, 8.627, 11.259], [8.602, 1.874, 5.298], [4.095, 3.725, 9.888], [1.222, 7.476, 7.561], [6.362, 3.542, 5.237], [3.753, 7.246, 6.662], [2.174, 0.802, 6.452], [4.992, 7.451, 10.346], [5.979, 4.816, 6.167], [10.334, 9.829, 8.046], [5.356, 10.391, 7.336], [4.13, 4.898, 8.764], [1.809, 9.721, 6.423], [3.409, 7.818, 10.666], [4.16, 3.312, 11.497], [3.577, 0.885, 5.631], [9.354, 1.059, 10.02], [5.138, 4.167, 12.457], [9.719, 8.814, 11.512], [8.545, 7.534, 8.017], [7.58, 5.614, 23.163], [2.151, 9.538, 20.774], [2.328, 6.733, 23.46], [5.739, 4.424, 21.076], [6.66, 2.498, 18.964], [9.33, 1.481, 23.461], [9.116, 5.02, 17.251], [7.578, 8.14, 22.971], [9.238, 2.162, 21.292], [4.078, 4.149, 24.56], [4.07, 2.892, 22.976], [5.828, 8.105, 24.922], [2.328, 1.484, 23.461], [1.2, 4.087, 17.411], [5.83, 6.731, 23.454], [4.077, 9.398, 24.558], [2.331, 5.299, 24.989], [3.095, 5.927, 17.325], [5.881, 2.024, 14.847], [0.575, 8.139, 22.973], [7.884, 8.507, 20.851], [2.273, 0.57, 19.454], [9.494, 6.032, 19.039], [5.831, 5.297, 24.983], [0.576, 2.89, 22.978], [6.102, 1.556, 21.25], [4.898, 5.739, 19.906], [5.829, 1.482, 23.459], [9.329, 2.854, 24.931], [2.326, 8.106, 24.929], [5.828, 0.046, 24.986], [2.329, 0.048, 24.987], [4.078, 0.367, 23.167], [7.578, 2.889, 22.975], [0.841, 7.097, 19.107], [7.184, 3.226, 20.875], [6.055, 0.527, 19.468], [7.38, 3.957, 17.655], [4.139, 8.643, 20.954], [4.105, 8.03, 16.541], [7.673, 9.8, 19.011], [0.578, 9.395, 24.558], [7.579, 9.394, 24.556], [9.329, 0.044, 24.988], [4.134, 3.883, 16.591], [2.98, 2.105, 18.303], [0.381, 4.335, 20.3], [5.046, 5.984, 16.237], [9.423, 6.824, 21.195], [7.579, 0.365, 23.169], [10.12, 3.651, 15.987], [10.157, 0.907, 17.394], [9.328, 8.103, 24.926], [0.703, 8.084, 20.925], [2.42, 7.066, 21.433], [7.58, 4.148, 24.556], [8.196, 4.51, 19.556], [9.327, 5.297, 24.985], [5.85, 5.47, 18.163], [0.579, 4.146, 24.562], [8.847, 2.474, 17.274], [5.827, 2.857, 24.927], [5.885, 0.449, 17.325], [0.579, 0.363, 23.168], [0.58, 5.612, 23.169], [2.327, 2.856, 24.933], [9.33, 6.731, 23.456], [4.07, 8.142, 22.973], [8.752, 3.38, 14.598], [4.077, 5.616, 23.168], [5.615, 7.05, 21.281], [9.613, 9.408, 20.862], [1.873, 6.606, 12.507], [6.866, 7.851, 16.693], [1.48, 7.515, 15.387], [6.983, 3.545, 13.554], [3.316, 4.508, 19.488], [4.151, 10.377, 19.487], [2.462, 7.873, 17.607], [0.4, 2.711, 20.844], [5.293, 8.395, 13.333], [2.023, 1.823, 21.188], [9.272, 7.388, 12.207], [0.771, 4.915, 14.675], [3.944, 7.571, 19.287], [8.884, 10.028, 16.665], [9.578, 7.55, 17.37], [1.903, 6.217, 14.293], [3.629, 8.514, 13.523], [0.509, 1.85, 16.001], [6.048, 9.49, 20.91], [1.304, 10.05, 18.004], [5.697, 7.076, 14.471], [6.546, 4.624, 15.822], [0.384, 1.73, 19.259], [3.507, 5.682, 14.706], [8.159, 8.582, 17.542], [3.615, 0.473, 15.657], [5.992, 9.688, 14.623], [7.897, 5.177, 12.588], [5.303, 0.529, 15.64], [2.908, 3.846, 17.854], [7.933, 7.33, 19.176]]}, "structure_after_r2SCAN": {"cell_angstrom": [10.5, 10.5, 30.0], "elements": "O O O O Si O O Si Si Si O O Si O O O O Si Si O O O O O Si Si O Si O O O O O Si Si Si O Si Si Si Si O O O O O O Si O O O O O O O O O O Si Si Si O O Si O O Si O O O Si O O O Hf O O Hf O O O Hf O O Hf O Hf Hf O O O O Hf Hf Hf O O O Hf Hf O O O O O O O Hf Hf Hf Hf O O Hf Hf O O O O Hf O O Hf Hf O Hf O Hf O O O Hf O O O O O O Hf O O O O O O O O Pa O O Pa Mo Mo O O O O O O Mo O O O O O O O O Mo O O O Mo Mo O", "tags": "0100101111100111011011101001101010000000011100100110101000010000011011102121121212222122211211122112222222111111122211111211211212121212222212111111111111111111111111111111111", "positions_angstrom": [[6.782, 2.084, 7.25], [8.762, 8.919, 10.175], [2.41, 1.189, 8.048], [6.141, 0.869, 5.011], [1.889, 7.475, 10.926], [6.708, 7.78, 6.279], [5.573, 7.322, 11.742], [9.307, 1.309, 11.625], [0.338, 5.094, 9.504], [8.654, 6.109, 11.439], [2.598, 3.329, 11.94], [4.824, 8.987, 5.132], [7.979, 6.825, 6.697], [4.774, 1.834, 11.684], [4.909, 6.119, 9.438], [1.25, 6.381, 9.946], [10.348, 5.186, 7.932], [2.62, 0.364, 9.425], [7.736, 7.932, 9.394], [9.706, 1.882, 7.653], [1.848, 1.219, 10.531], [7.649, 6.582, 10.275], [9.674, 5.154, 10.631], [5.014, 4.557, 7.448], [5.295, 0.558, 10.852], [10.426, 5.354, 6.317], [1.465, 5.712, 5.865], [1.365, 2.666, 11.076], [2.088, 9.383, 9.062], [2.702, 5.34, 8.143], [1.047, 3.669, 9.829], [10.083, 3.88, 5.76], [0.071, 2.306, 11.982], [9.359, 0.531, 8.487], [7.016, 2.098, 5.638], [4.957, 0.007, 5.739], [5.346, 5.989, 5.189], [6.513, 0.741, 8.107], [1.21, 9.049, 7.771], [5.143, 7.518, 5.799], [9.977, 2.309, 6.106], [6.129, 8.373, 9.389], [9.514, 10.278, 12.248], [7.97, 2.037, 12.177], [9.336, 6.486, 5.822], [7.905, 10.429, 8.126], [4.063, 10.503, 9.976], [2.366, 6.455, 7.016], [0.948, 1.643, 5.772], [5.797, 9.922, 11.876], [6.272, 1.086, 9.666], [7.331, 5.355, 6.886], [0.836, 8.684, 11.197], [8.602, 1.874, 5.298], [4.103, 3.725, 9.88], [1.222, 7.476, 7.561], [6.362, 3.542, 5.237], [3.753, 7.246, 6.662], [2.174, 0.802, 6.452], [4.992, 7.489, 10.238], [5.979, 4.816, 6.167], [10.334, 9.829, 8.046], [5.356, 10.391, 7.336], [4.13, 4.898, 8.764], [1.809, 9.721, 6.423], [3.414, 7.854, 10.533], [4.18, 3.333, 11.488], [3.577, 0.885, 5.631], [9.392, 1.068, 10.012], [5.196, 4.187, 12.405], [9.736, 8.861, 11.484], [8.545, 7.534, 8.017], [7.726, 5.78, 22.877], [2.279, 9.676, 20.524], [2.474, 6.899, 23.174], [5.911, 4.606, 20.811], [6.819, 2.609, 18.703], [9.476, 1.647, 23.175], [9.322, 5.074, 17.003], [7.724, 8.306, 22.685], [9.388, 2.308, 21.012], [4.224, 4.315, 24.274], [4.216, 3.059, 22.691], [5.974, 8.272, 24.637], [2.474, 1.65, 23.175], [1.425, 4.151, 17.113], [5.976, 6.898, 23.169], [4.223, 9.564, 24.272], [2.477, 5.465, 24.704], [3.319, 6.015, 17.144], [6.011, 2.122, 14.78], [0.721, 8.305, 22.688], [8.035, 8.645, 20.572], [2.394, 0.703, 19.209], [9.627, 6.155, 18.765], [5.977, 5.463, 24.698], [0.722, 3.056, 22.693], [6.223, 1.729, 20.996], [5.014, 5.881, 19.647], [5.975, 1.648, 23.174], [9.475, 3.02, 24.646], [2.472, 8.272, 24.643], [5.974, 0.212, 24.7], [2.475, 0.214, 24.702], [4.224, 0.533, 22.882], [7.724, 3.056, 22.69], [0.996, 7.212, 18.812], [7.32, 3.379, 20.605], [6.187, 0.661, 19.243], [7.568, 4.043, 17.407], [4.287, 8.806, 20.685], [4.205, 8.16, 16.297], [7.816, 9.916, 18.739], [0.724, 9.561, 24.272], [7.725, 9.56, 24.271], [9.475, 0.21, 24.702], [4.356, 3.962, 16.369], [3.176, 2.177, 18.034], [0.52, 4.474, 19.992], [5.219, 6.107, 16.057], [9.584, 6.971, 20.916], [7.725, 0.531, 22.884], [10.308, 3.671, 15.764], [10.261, 0.921, 17.142], [9.474, 8.269, 24.64], [0.855, 8.21, 20.642], [2.573, 7.201, 21.141], [7.726, 4.314, 24.27], [8.344, 4.639, 19.293], [9.473, 5.463, 24.7], [6.027, 5.578, 17.944], [0.725, 4.312, 24.277], [9.017, 2.526, 17.087], [5.973, 3.023, 24.642], [5.901, 0.474, 17.158], [0.725, 0.529, 22.882], [0.726, 5.778, 22.884], [2.473, 3.023, 24.647], [9.476, 6.897, 23.17], [4.216, 8.308, 22.688], [8.856, 3.45, 14.466], [4.224, 5.782, 22.883], [5.744, 7.209, 21.003], [9.765, 9.546, 20.549], [1.956, 6.676, 12.387], [6.892, 7.898, 16.517], [1.579, 7.464, 15.264], [7.064, 3.602, 13.472], [3.484, 4.567, 19.266], [4.278, 10.54, 19.316], [2.595, 7.956, 17.37], [0.539, 2.848, 20.545], [5.37, 8.468, 13.197], [2.164, 2.0, 20.905], [9.305, 7.437, 12.18], [0.947, 4.858, 14.415], [4.092, 7.729, 19.018], [8.942, 10.082, 16.362], [9.641, 7.631, 17.123], [2.047, 6.21, 14.132], [3.707, 8.596, 13.392], [0.634, 1.843, 15.762], [6.213, 9.644, 20.662], [1.429, 10.145, 17.782], [5.852, 7.162, 14.308], [6.7, 4.733, 15.589], [0.513, 1.855, 18.978], [3.671, 5.73, 14.505], [8.223, 8.668, 17.283], [3.677, 0.59, 15.393], [6.083, 9.785, 14.471], [7.909, 5.271, 12.567], [5.362, 0.606, 15.469], [3.12, 3.924, 17.612], [8.036, 7.434, 18.932]]}, "run_times": ["melt and quench of 2 cells with the learned potential PET-MAD, 64 runs (175 atoms): 2,319 to 5,600 s each on 4 vCPUs (AMD EPYC, Intel Xeon).", "r²SCAN relaxation, 127 runs (175 atoms): 278 to 2,631 s each on 16 vCPUs (AMD EPYC, Intel Xeon).", "HSE06 single point, 4 runs (175 atoms): 526 to 1,227 s each on 16 vCPUs (AMD EPYC, Intel Xeon)."]}